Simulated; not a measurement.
{"formula": "ZrCoSb", "space_group": "F-43m", "property": "spin–orbit splittings at the band edges", "method": {"name": "r²SCAN with spin–orbit coupling", "program": "dft", "known_error": "In our tests on 11 semiconductors with no atom heavier than tellurium, r²SCAN's split-off energies were typically 5% under the measured ones (in Carrier and Wei, arXiv:cond-mat/0403409), while its gaps are usually too narrow, and its spin splittings have had only one test against measurement (Sakano et al., arXiv:1205.3005)."}, "notes": ["The bands, and so the gap, were made self-consistent with spin–orbit coupling, with no atom moved.", "Coordinates of k are in the reciprocal axes of the conventional cell.", "The remaining notes are on the crystal's structure and ground state.", "The gap in r²SCAN is typically 20 to 30% too narrow, by our tests."], "structure": {"cell": {"a": 6.065}, "sites": [["Zr", "4a", 0, 0, 0], ["Co", "4c", 0.25, 0.25, 0.25], ["Sb", "4b", 0.5, 0.5, 0.5]], "relaxed_in": "r²SCAN", "starting_structure": "a calculated one from the Open Quantum Materials Database"}, "values": {"r²SCAN_gap_without_the_coupling_eV": 1.22, "r²SCAN_gap_with_the_coupling_eV": 1.22, "valence_top_at": "L", "conduction_bottom_at": "near k = (0.99, 0.01, 0.01)", "valence_spin_splitting_meV": 0, "valence_spin_splitting_coefficient_α_eV_Å": 0.08, "conduction_spin_splitting_meV": 4, "conduction_spin_splitting_coefficient_α_eV_Å": 0.11}, "ground_state": {"method": "r²SCAN", "program": "dft", "energy_above_hull_meV_per_atom": 0, "magnetic_order": "none"}, "notes_on_the_results": {"notes": ["Without the coupling, neither edge is a threefold level that lies clear of the other bands, so no split-off energy is given.", "Spins at the valence edge: the band's two branches lie within 1 meV of each other. Near L they part by 2αk, with a linear coefficient α of 0.08 eV Å across [1 1 1] and next to nothing along it. The two branches carry next to no spin. What they have is about 1% of a full spin, and its share on one axis, 50%, doesn't count.", "Spins at the conduction edge: the band's two branches lie 4.5 meV apart. The edge lies 0.025 Å⁻¹ from X, where time reversal makes them meet, and under 1 meV lower than the band there. Near X they part by 2αk, with a linear coefficient α of 0.11 eV Å across [1 0 0] and next to nothing along it. The spins turn the opposite way to k as k goes round the point, in Dresselhaus's pattern. Their component along any one axis makes up at most 50% of their squared length, with each direction of k weighted by its splitting squared. By the same measure, Rashba's pattern makes up 0%. The points that are equivalent to it, or nearly, have other axes, and over them all the share is 33%."]}, "run_times": {"this_property": ["r²SCAN+SOC single point with band energies (3 atoms, 6×6×6 k-mesh, with a search for the band edges over many further k-points): 8 s on 4 vCPUs (AMD EPYC)."]}}